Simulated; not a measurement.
{"fragment": "MoO2(C2H5)I", "formula": "MoC2H5O2I", "face": "Mo(110)", "about": "Part of a network of reactions for the thermal atomic layer deposition of Mo on itself. The slab was cut from the crystal at rev-vdW-DF2's lattice (a = 3.149 Å), and is 6.7 Å thick, with its lowest 50% of atoms held. In rev-vdW-DF2's tests of this slab with Cl, CO and an adatom, a finer k-mesh than the energies' moved an energy of adsorption by up to 0.03 eV (1.5%), a wider cell (where the site was the same) by 0.02 eV (0.8%), and more held layers by 0.02 eV (0.9%), where the percentages are of those energies' mean size. ", "method": "Plane-wave PAW DFT. rev-vdW-DF2 made the structures and vibrations, from starts that learned potentials proposed, and r²SCAN+rVV10, optB88-vdW and RPBE are single points on those structures. optB88-vdW is close kin to rev-vdW-DF2, so their agreement shows little, and RPBE has no dispersion, so it binds large fragments too weakly. A star marks what is adsorbed. Each fragment is alone in its cell on a clean face, where a film that grows is crowded and rough. Energies are electronic, with no zero-point energy unless they say so. The slab is Mo64, with its lowest 32 atoms held, in a cell of 1.12 nm² by 25 Å, with a dipole correction. Its k-mesh is 2×2 shifted for structures and 3×3 for energies, which are extrapolated from a Gaussian smearing of 0.2 eV. Each energy had a search for lower electronic states. rev-vdW-DF2's also tested for a magnet, and the other methods have spin only where it found one. Free molecules and solids were relaxed in rev-vdW-DF2 too, in cells and meshes of their own, and each method has one cutoff for them and the slab. Atoms count as bonded within 1.22 times the sum of their covalent radii plus 0.1 Å, and hollows of different stacking aren't told apart. Wavenumbers are with the slab held still, so by the reduced mass the stretch of a bond to one of its atoms is too low, by up to about half where that atom is much the lighter.", "search": "The learned potential PET-MAD relaxed 64 starts, which were made by docking it at random sites. It then tried 32 changes to the lowest. Another learned potential relaxed 96 more starts. DFT relaxed 5 of the proposed structures.", "known_errors": ["Against 9 binding energies of H, O and small molecules on Ru, Rh and Ir, derived from measurements, the mean absolute error was 0.33 eV (29% of the mean size) in rev-vdW-DF2, 0.49 (43%) in r²SCAN+rVV10, 0.33 (29%) in optB88-vdW and 0.29 (25%) in RPBE. In rev-vdW-DF2, all of them were too strong. RPBE's error is mostly that of NH₃ and two alkanes, which it binds too weakly or not at all. In rev-vdW-DF2, 7 differences between them of over 0.2 eV (0.61 on average) were 25% off, and 100% had the right sign. So rev-vdW-DF2 missed our pass mark (0.2 eV and 25%, with differences under 50% off and 85% right in sign). Trends between faces are barely tested. No measured case had a halogen, a precursor or a large ligand, or was on Mo or a compound.", "In all 26 whole reactions that were checked against tabulated enthalpies (of metal halides, carbonyls and RuO₄), all four methods put the way from the gaseous precursor to the film too far uphill, by a mean 1.6 to 1.9 eV a molecule (47% to 57% of the mean size). Their spread doesn't show this error, and how it's shared among the steps is unknown.", "A random 75 early fragments were searched again, about three times as hard and from another seed. In rev-vdW-DF2 that found a state over 0.1 eV lower (3% of a mean formation energy) in 6 of them, by at most 0.8 eV. The larger ones among them had had about 50 to 65 starts on PET-MAD, where later ones have 112."], "first_starts_that_became_something_else_on_PET-MAD": {"MoO2(C2H5)* + I*": 32, "MoO(C2H5)I* + O*": 6, "MoO(C2H5)* + I* + O*": 3}, "formation_energy_eV": {"reaction": "Mo(solid) + 2 CH4(g) + HI(g) + 2 H2O(g) → MoO2(C2H5)I* + 4 H2(g)", "rev-vdW-DF2": -3.65, "r²SCAN+rVV10": -3.96, "optB88-vdW": -3.84, "RPBE": -1.4, "range": "2.56 eV, 80% of their mean size (0.31 eV without RPBE)", "signs": "agree"}, "in_rev-vdW-DF2": {"bonded": "Mo to 4 Mo; C to 1 Mo; I to 3 Mo; O to 3 Mo (×2)", "bonds_to_the_slab_Å": {"Mo1–Mo(s)": [2.48, 2.58, 2.75, 2.82], "C2–Mo(s)": [2.6], "I9–Mo(s)": [2.9, 2.94, 2.99], "O10–Mo(s)": [2.1, 2.1, 2.18], "O11–Mo(s)": [2.09, 2.13, 2.16]}, "own_bonds_Å": {"Mo1–C2": 2.19, "Mo1–C5": 2.53, "C2–C5": 1.52, "Mo1–H8": 2.11, "C5–H8": 1.15, "Mo1–I9": 3.02, "Mo1–O10": 2.25, "Mo1–O11": 2.23}, "bader_charge_e": -2.18, "bader_charges_e": {"Mo1": 0.79, "C2": -0.32, "C5": -0.02, "I9": -0.41, "O10": -1.11, "O11": -1.12}, "work_function_eV": {"clean": 4.84, "with_it": 3.95}, "d_band_centre_of_the_bonded_atoms_when_clean_eV": -0.21, "largest_move_of_a_slab_atom_Å": 0.22, "wavenumbers_cm-1": "50 67 85 102 110 134 170 186 206 227 302 317 323 327 390 445 456 461 649 893 915 986 1117 1135 1341 1361 1382 1479 2501 2596 2973 2979 3043", "poses_and_their_eV_above_it_on_the_structures_mesh": [["Mo to 4 Mo; C to 1 Mo; I to 3 Mo; O to 3 Mo (×2)", 0.0], ["Mo to 4 Mo; I to 4 Mo; O to 3 Mo (×2)", 0.01], ["Mo to 4 Mo; I to 3 Mo; O to 3 Mo (×2)", 0.06], ["Mo to 4 Mo; C to 2 Mo; H to 1 Mo; I to 3 Mo; O to 2 Mo; O to 3 Mo", 0.11]], "structure_Å": "Mo1 0.00 0.00 1.86; C2 0.89 -1.85 2.61; H3 0.19 -2.68 2.76; H4 1.85 -2.31 2.24; C5 1.15 -1.03 3.87; H6 0.77 -1.52 4.77; H7 2.20 -0.75 3.99; H8 0.60 -0.02 3.89; I9 -1.19 2.71 2.44; O10 2.17 0.35 1.42; O11 -2.09 -0.61 1.41; Mo(s) -0.87 -1.58 0.02; Mo(s) -1.79 1.07 0.08; Mo(s) 1.80 -1.42 0.21; Mo(s) 0.96 1.27 -0.04; Mo(s) -2.73 3.65 0.06; Mo(s) 0.03 3.71 0.02; Mo(s) 3.66 1.09 0.13; Mo(s) -3.60 -1.40 0.13"}, "run_times": ["a search for a fragment's poses with the learned potential PET-MAD (75 atoms): 321 s on 16 vCPUs (AMD EPYC).", "relaxations with a learned potential, and not DFT (75 atoms): 31 s on one shared H100.", "rev-vdW-DF2 relaxation of a slab, 6 runs (64 to 75 atoms): 29 to 480 s each on 16 vCPUs (AMD EPYC, Intel Xeon).", "rev-vdW-DF2 single point on a slab, with a search for lower electronic states, 4 runs (64 to 75 atoms): 20 to 440 s each on 16 vCPUs (AMD EPYC, Intel Xeon).", "r²SCAN+rVV10 single point on a slab, with a search for lower electronic states, 2 runs (64 to 75 atoms): 166 to 261 s each on 16 vCPUs (AMD EPYC, Intel Xeon).", "optB88-vdW single point on a slab, with a search for lower electronic states, 2 runs (64 to 75 atoms): 41 to 55 s each on 16 vCPUs (AMD EPYC).", "RPBE single point on a slab, with a search for lower electronic states, 2 runs (64 to 75 atoms): 45 to 163 s each on 16 vCPUs (AMD EPYC, Intel Xeon).", "rev-vdW-DF2 force constants of an adsorbate by finite differences in the DFT code, 2 runs (75 atoms): 1,663 to 2,351 s each on 16 vCPUs (Intel Xeon)."]}